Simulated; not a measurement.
{"property": "XPS core-level shifts at a defect", "host": "4H-SiC", "formula": "SiC", "space_group": "P6_3mc", "defect": "an interstitial Si", "symbol": "Si_i(-2)", "charge": -2, "series": ["Core-level shifts of the host's atoms around native defects in 4H-SiC"], "method": "Every value is calculated by DFT, and not measured, in the plane-wave PAW program VASP 6.6.1. The cell has 160 sites, on a lattice from r²SCAN in our DFT code, with one mean-value k-point, a cutoff of 410 eV and the PAW files C and Si_GW. The start is the lowest state of this charge in an earlier search of many sites, shapes and spins, in r²SCAN and HSE06. Its relaxation is in the meta-GGA r²SCAN, as a closed shell. That state's bonds, charges and core levels are used to choose at most three atoms, within 5.5 Å of the defect. On that structure, r²SCAN, the screened hybrid HSE06 and the GGA PBEsol give each one's binding energy as the difference of two total energies (ΔSCF), without and with a whole core hole. Its electron leaves the cell, the valence electrons relax, and the atoms and the other core electrons are held. The hole has no spin, and there is no spin–orbit coupling. Such an energy holds a constant of the PAW file, so only its shift is given, from a reference in the same supercell. Our own code aligns each cell with the perfect one by its far atoms' core levels, and takes out the potential of a charged defect's images, as Kumagai and Oba's point charges (Phys. Rev. B 89, 195205) in the crystal's calculated static permittivity. Bader charges are from critic2, with the smooth valence density summed in the whole density's basins, so they can differ from all-electron ones. The warm-ups start from neutral atoms' density, which in a charged cell draws a harmless warning from VASP's mixer (BRMIX).", "definitions": "A positive shift is to a higher binding energy. It's that between two peaks of one sample, with one Fermi level, in the limit of few defects. A defect that moves the Fermi level also moves all the peaks together, which isn't counted. A charged defect's own potential is counted, with no screening by free carriers or by a nearby defect of the other sign. The initial-state part is from the Kohn–Sham core level in the ground state, and the screening part is the rest, which is negative where the electrons screen the hole better than at the reference. The final state is the one that an SCF with a closed shell reached, and there are no satellites, widths or intensities. Few atoms lie beside a dilute defect, so a shift doesn't show that its peak could be seen. A small v is a vacancy.", "lab_check": "This method missed its lab check, whose mark was a mean miss of 25%. On 36 shifts of a host's atom with one or two known bonds changed, r²SCAN's mean miss was 0.63 eV, or 56% of the measured shifts' mean size (59% in HSE06 and 52% in PBEsol). Of the 34 that were measured at 0.3 eV or more, it gave 33 the right sign and 1 almost no shift, but it gave the smaller shift of Si–H in silicon the wrong sign. All are lines of O, C, Si, Ge or As, so no metal's line was checked, and none was measured at a lone defect in a bulk crystal. They are of the same bond at a surface, at an interface or in a film, where its strain, screening and charge differ. Our shift was too large in 13 of the 14 where our defect was charged (mostly O–H), and too small in 15 of the 22 where it was neutral. On 6 shifts between two forms of a guest, mostly in heavily doped or implanted samples, r²SCAN's mean miss was 2.55 eV (89%), with every sign right. Most of that miss is from two shifts in SiO₂ between forms of opposite charge, which it made about 2.5 times too large.", "known_error": "In our tests in r²SCAN, a cell about twice as large moved 35 shifts at 16 charged defects by a mean 0.02 eV (1.5% of their mean size) and at most 0.08, and 12 shifts at 6 neutral ones by a mean 0.04 eV (6%) and at most 0.15, at a deep defect in silicon. A cutoff of 600 eV with harder PAW files for the light elements moved 20 shifts by a mean 0.01 eV (0.7%). Like atoms' core levels in the perfect cells differ by up to 0.04 eV, and mostly by under 0.01, so a shift of under 0.1 eV means little. Searching 47 defects again, with three times the random moves, found a state that was over 0.1 eV lower at 5 of their 154 stable charges (3%), all in oxides.", "notes": ["In r²SCAN 0.98 electrons lie in Bader basins with no nucleus, in the vacancy or in bonds, and no atom's charge counts them.", "In our tests on a few gas molecules, the frozen core of this PAW file for Si made Si 2p shifts about 10% larger than all-electron ΔSCF's in PySCF with bonds to F or Cl, and about 20% with bonds to O."], "lines": [{"line": "Si 2p", "atom": "Si2", "which": "part of the defect itself, on no site of Si's own or sharing one", "neighbours_in_r²SCAN": "2 C at 1.83 to 1.90 Å and 4 Si at 2.03 to 2.56 Å", "Bader_charge_in_r²SCAN_e": 1.52, "against": "the mean line of Si's sites in the perfect crystal", "shift_eV": {"r²SCAN": -3.17, "HSE06": -3.22, "PBEsol": -2.89}, "agreement_between_methods": "The three methods agree on the sign. They span 0.33 eV, or 11% of their mean size.", "parts_in_r²SCAN_eV": {"initial_state": -2.64, "screening": -0.53}, "alignment_and_images_included_in_r²SCAN_eV": -0.52, "reference_sites_in_r²SCAN": [{"share": 0.5, "neighbours": "4 C at 1.88 to 1.89 Å", "Bader_charge_e": 2.74, "shift_from_the_mean_eV": -0.02}, {"share": 0.5, "neighbours": "4 C at 1.89 to 1.90 Å", "Bader_charge_e": 2.73, "shift_from_the_mean_eV": 0.02}]}, {"line": "C 1s", "atom": "C5", "which": "of the C at and around the defect, the one with the largest initial-state shift, which is on or near a site of its own, 1.9 Å from the nearest part of the defect", "neighbours_in_r²SCAN": "4 Si at 1.78 to 1.92 Å", "Bader_charge_in_r²SCAN_e": -2.8, "against": "the line of C on the same kind of site in the perfect crystal", "shift_eV": {"r²SCAN": -1.51, "HSE06": -1.55, "PBEsol": -1.38}, "shift_from_the_mean_line_of_all_its_sites_eV": {"r²SCAN": -1.49, "HSE06": -1.52, "PBEsol": -1.35}, "agreement_between_methods": "The three methods agree on the sign. They span 0.17 eV, or 11% of their mean size.", "parts_in_r²SCAN_eV": {"initial_state": -1.22, "screening": -0.29}, "alignment_and_images_included_in_r²SCAN_eV": -0.51, "reference_sites_in_r²SCAN": [{"share": 0.5, "neighbours": "4 Si at 1.88 to 1.90 Å", "Bader_charge_e": -2.73, "shift_from_the_mean_eV": -0.03}, {"is_this_atom's": true, "share": 0.5, "neighbours": "4 Si at 1.89 Å", "Bader_charge_e": -2.73, "shift_from_the_mean_eV": 0.03}]}], "structure_in_r²SCAN": {"shape": "One Si lies between the sites, with 2 C at 1.82 to 1.87 Å and 4 Si at 2.03 to 2.58 Å. One Si lies between the sites, with 2 C at 1.83 to 1.90 Å and 4 Si at 2.03 to 2.56 Å. A 4-fold site of Si is empty, 1.05 Å from the Si and 1.07 Å from the Si. Those two atoms are 2.03 Å apart. The empty site of Si is of kind 1 of 2, which has 4 C at 1.88 to 1.89 Å in the perfect crystal.", "largest_force_eV_per_Å": 0.03, "triplet_above_the_closed_shell_at_this_structure_and_k_point_eV": 1.22, "nearest_and_most_shifted_atoms": {"columns": "atom, x, y and z (Å from the defect's middle), Bader charge (e), and initial-state shift (eV; C 1s and Si 2p) from its own site in the perfect crystal, or for one of the defect's own atoms from its reference", "rows": ["Si1 0.606 0.711 0.405 +1.53 -2.75", "Si2 -0.754 -0.630 -0.290 +1.52 -2.64", "C3 1.978 0.963 -0.771 -2.84 -0.97", "C4 0.076 -2.147 -0.895 -2.84 -0.96", "C5 0.319 -0.001 2.115 -2.80 -1.22", "C6 -1.745 0.845 -0.957 -2.77 -1.19", "Si7 1.735 2.698 -0.106 +2.72 -0.65", "Si8 -1.461 -2.863 -0.109 +2.73 -0.65", "Si9 -3.072 -0.101 -0.125 +2.74 -0.79", "Si10 0.172 1.785 2.497 +2.74 -0.78", "Si11 -1.346 -0.946 2.178 +2.56 -0.68", "Si12 -1.241 2.451 -0.073 +2.60 -0.70", "C13 -2.994 -1.908 -0.784 -2.71 -0.48", "C14 1.748 2.648 1.820 -2.73 -0.54", "Si15 3.314 -0.069 -0.103 +2.76 -0.69", "Si16 0.135 -1.918 -2.700 +2.75 -0.71", "Si17 -1.467 0.814 -2.725 +2.75 -0.88", "C18 0.150 1.754 4.378 -2.76 -0.87"]}, "primitive_cell_Å": ["3.0779 0.0000 0.0000", "-1.5390 2.6655 0.0000", "0.0000 0.0000 10.0772"], "supercell_matrix": [[0, 4, 0], [2, -1, -1], [-5, -2, 0]], "nearest_image_Å": 12.3}, "run_times": ["r²SCAN relaxation in VASP, with core levels and a triplet's single point (161 atoms): 667 s on 16 vCPUs (AMD EPYC).", "r²SCAN relaxation of the perfect cell in VASP, with core levels and Bader charges (160 atoms): 369 s on 16 vCPUs (AMD EPYC).", "r²SCAN single point in VASP, and its Bader charges in critic2, 2 runs (160 to 161 atoms): 200 to 228 s each on 16 vCPUs (AMD EPYC).", "r²SCAN single points without a core hole and with each, in VASP, from a semilocal warm-up, 3 runs (160 to 161 atoms): 379 to 752 s each on 16 vCPUs (AMD EPYC).", "HSE06 single point without a core hole, in VASP, from a semilocal warm-up, 2 runs (160 to 161 atoms): 444 to 651 s each on 16 vCPUs (AMD EPYC).", "HSE06 single point with a core hole, in VASP, from a semilocal warm-up, 6 runs (160 to 161 atoms): 361 to 755 s each on 16 vCPUs (AMD EPYC, Intel Xeon).", "PBEsol single points without a core hole and with each, in VASP, from a semilocal warm-up, 3 runs (160 to 161 atoms): 191 to 483 s each on 16 vCPUs (AMD EPYC).", "PBEsol single point without a core hole, in VASP, from a semilocal warm-up (160 atoms): 72 s on 16 vCPUs (AMD EPYC)."]}